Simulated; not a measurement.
{"formula": "CaRuAs2", "space_group": "P4/nmm", "property": "Bader charges", "method": {"name": "r²SCAN, with Bader's analysis of the density", "program": "our DFT code", "known_error": "In our tests on over 100 crystals, our DFT code's and VASP's mean charges of an element differed by 0.01 e in the median, and by about 0.3 e at most, in perchlorates, where our DFT code's match a calculation with all the electrons."}, "notes": ["Sites are numbered by element in the order of the structure's list, and are given only where an element's atoms differ by 0.05 e or more.", "A Bader charge is not an oxidation state: in a salt it's usually smaller, and in an alloy it also counts how the atoms share the space.", "Our own script averages the atoms' charges, and gives any maximum of the density on a bond between two like atoms of a non-metal or metalloid to those atoms.", "Electrons between the atoms, as in an electride, count as an atom's unless the density has a maximum there."], "values": {"mean_charges_e": {"Ca": 1.43, "Ru": -0.23, "As": -0.6}, "charges_of_unlike_sites_e": {"As1": -0.68, "As2": -0.52}, "mean_basin_volumes_Å3": {"Ca": 13.7, "Ru": 17.7, "As": 25.1}}, "structure": {"origin_choice": 2, "cell": {"a": 4.022, "c": 10.09}, "sites": [["Ca", "2c", 0.25, 0.25, 0.2713], ["Ru", "2a", 0.75, 0.25, 0], ["As", "2b", 0.75, 0.25, 0.5], ["As", "2c", 0.25, 0.25, 0.8656]], "relaxed_in": "r²SCAN", "starting_structure": "a calculated one from the Alexandria database"}, "ground_state": {"method": "r²SCAN", "program": "our DFT code", "energy_above_hull_meV_per_atom": 76, "magnetic_order": "none"}, "run_times": {"this_property": ["Our DFT code, r²SCAN single point with Bader charges (8 atoms, 576 k-points): 24 s on 4 vCPUs (AMD EPYC)."]}}